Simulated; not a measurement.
{"formula": "CaAg2PdF6", "space_group": "C2/m", "property": "refractive index and optical absorption", "method": {"name": "r²SCAN by independent particles, moved to HSE06's gap, without excitons, local fields, phonons or spin–orbit coupling", "program": "dft", "known_error": "In our tests on 54 crystals with direct gaps over 1.2 eV, it missed the refractive index measured below the gap by 3% on average, while Abbe numbers were about a quarter too high, and absorption near the edge was often only half the measured."}, "notes": ["If this gap lies between the filled and the empty d levels of Pd, excitations within that shell can absorb light far below it.", "The onsets share the error of HSE06's gap. We have no test on such crystals, and in our tests on nine compounds of Pd, Pt or Ir without moments, none an oxide, fluoride or chloride, HSE06 missed the measured gap by 0.3 eV on average, either way.", "Coordinates of k are in the reciprocal axes of the conventional cell.", "The remaining notes are on the crystal's structure and ground state.", "r²SCAN puts Cu's and Ag's filled d levels too high, so such a compound's gap is typically 1 to 2 eV too narrow, and can close."], "caution": "Some of these results are doubtful; see the notes after them.", "values": {"refractive_index_at_long_wavelengths": 1.74, "electronic_permittivity": 3.02, "refractive_index_at_589_nm": 1.78, "refractive_index_at_589_nm_by_polarisation": {"at 16° from c": 1.74, "along b": 1.77, "at 27° from a": 1.82}, "birefringence_at_long_wavelengths": 0.064, "birefringence_at_589_nm": 0.08, "abbe_number": 22, "onset_of_direct_absorption_at_1_per_μm_eV": 3.38, "onset_above_band_gap_eV": 0.01, "onset_of_direct_absorption_at_10_per_μm_eV": 4.0, "direct_absorption_at_589_nm_per_μm": 0, "efficiency_of_an_ideal_solar_cell_0.5_μm_thick_by_direct_absorption_percent": 1.8}, "structure": {"cell": {"a": 11.314, "b": 6.111, "c": 4.307, "beta": 101.25}, "sites": [["Ag", "4i", 0.2783, 0, 0.7938], ["Ca", "2a", 0, 0, 0], ["Pd", "2d", 0, 0.5, 0.5], ["F", "4i", 0.1857, 0, 0.2806], ["F", "8j", 0.088, 0.2749, 0.7771]], "relaxed_in": "r²SCAN", "starting_structure": "a calculated one from the Alexandria database"}, "ground_state": {"method": "r²SCAN", "program": "dft", "energy_above_hull_meV_per_atom": 72, "magnetic_order": "none"}, "notes_on_the_results": {"notes": ["Every transition is moved up by 1.72 eV, which makes the least direct gap 3.37 eV, as in HSE06. That is also its band gap.", "The transition across r²SCAN's least direct gap, at the zone-boundary point k = (0.5, 0.5, 0), is forbidden or nearly so: its Kane energy 2|p|²/m is under 0.01 eV. No transition at that point up to 3.0 eV higher has a mean Kane energy of 1 eV.", "The polarisations' onsets lie close together: their spread, from where one reaches 1 per μm to where all do, is 0.06 eV.", "Up to 10 eV, the mean ε₂, smoothed by 0.1 eV, has 6 peaks, of which the lowest in energy and the most prominent are 1.2 at 4.3 eV, 2.3 at 6.3 eV, 2.2 at 7.9 eV and 5.0 at 8.6 eV.", "The shift exceeds the gap that it corrects, so the strength of the absorption near the edge is uncertain."]}, "run_times": {"this_property": ["HSE06 single point with band energies (10 atoms, 60 k-points, bands at 4 k-points): 14 s on 16 vCPUs (AMD EPYC).", "r²SCAN single point with independent-particle optics (10 atoms, 120 k-points, 60-point k-mesh for the optics, 96 bands, k·p interpolation between the k-points): 50 s on 4 vCPUs (AMD EPYC).", "r²SCAN single point with independent-particle optics (10 atoms, 120 k-points, 1 k-point for the optics, 26 empty bands): 18 s on 4 vCPUs (AMD EPYC).", "Together these used 8.3 vCPU-minutes."]}}